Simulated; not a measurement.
{"formula": "Hf3Ir6Si5", "space_group": "Pmmn", "property": "Mössbauer parameters", "of": {"nucleus": "193Ir"}, "method": {"name": "r²SCAN", "program": "dft", "known_error": "These runs use's own PAW data, which differ from the ground state's."}, "notes": ["Spin–orbit coupling is left out, which can move the gradients at and beside Hf and Ir. In our tests it moved some heavy elements' by next to nothing, and Bi's in Bi₂Se₃ by over half.", "Where the asymmetry is near 1, the signs and Vzz's axis say little."], "values": {"sites": {"Ir1": {"isomer_shift_mm_per_s": -0.3, "quadrupole_splitting_mm_per_s": 3.3, "Vzz_1e21_V_per_m2": 20.7, "asymmetry": 0.45, "Vzz_axis": "along c"}, "Ir2": {"isomer_shift_mm_per_s": 0.4, "quadrupole_splitting_mm_per_s": -3.41, "Vzz_1e21_V_per_m2": -20.6, "asymmetry": 0.68, "Vzz_axis": "along b"}, "Ir3": {"isomer_shift_mm_per_s": 0.02, "quadrupole_splitting_mm_per_s": -3.34, "Vzz_1e21_V_per_m2": -21.6, "asymmetry": 0.13, "Vzz_axis": "along c"}, "Ir4": {"isomer_shift_mm_per_s": 0.12, "quadrupole_splitting_mm_per_s": 1.88, "Vzz_1e21_V_per_m2": 10.7, "asymmetry": 0.92, "Vzz_axis": "towards a neighbouring Si"}}, "mean_isomer_shift_mm_per_s": 0.06}, "structure": {"origin_choice": 2, "cell": {"a": 3.978, "b": 11.978, "c": 8.888}, "sites": [["Hf", "2a", 0.25, 0.25, 0.2496], ["Hf", "4e", 0.25, 0.5539, 0.2447], ["Ir", "2b", 0.25, 0.75, 0.0145], ["Ir", "2b", 0.25, 0.75, 0.3749], ["Ir", "4e", 0.25, 0.0867, 0.987], ["Ir", "4e", 0.25, 0.5651, 0.5884], ["Si", "2a", 0.25, 0.25, 0.8135], ["Si", "4e", 0.25, 0.1361, 0.5299], ["Si", "4e", 0.25, 0.5916, 0.8527]], "relaxed_in": "r²SCAN", "starting_structure": "a calculated one from the Alexandria database"}, "ground_state": {"method": "r²SCAN", "program": "dft", "energy_above_hull_meV_per_atom": 26, "magnetic_order": "none"}, "notes_on_the_results": {"notes": ["The parameters are for atoms at rest. Velocities are for the γ ray of 73 keV. The splitting has the sign of eQVzz, for the ground level's tabulated quadrupole moment Q of +751 mb (Stone, IAEA, INDC(NDS)-0833, 2021). A site's number counts its element's sites in the structure's order.", "By Löwdin's projections in the DFT code, Ir1's d orbitals hold 8.06 electrons, and dxy + dx²−y² − (dxz + dyz)/2 − dz² is −0.04, with z along the axis of Vzz; Ir2's d orbitals hold 8.04 electrons, and dxy + dx²−y² − (dxz + dyz)/2 − dz² is −0.02, with z along the axis of Vzz; Ir3's d orbitals hold 8.04 electrons, and dxy + dx²−y² − (dxz + dyz)/2 − dz² is −0.09, with z along the axis of Vzz. These counts move charge from anions to cations, so they compare only between sites with like neighbours, and to about 0.03 electron. A positive imbalance makes Vzz more positive, but uneven p orbitals, which aren't counted, often outweigh it.", "The isomer shift is against Ir metal, from the density at the nucleus by a straight line that is fitted to the measured shifts of 7 sites. So few sites make the known error itself unsure, and five of them are complex ions, which we calculated in salts of our own choice."]}, "run_times": {"this_property": ["r²SCAN single point with electric field gradients (28 atoms, 216 k-points): 76 s on 4 vCPUs (Intel Xeon).", "r²SCAN single point with electric field gradients on a coarser k-mesh as a check (28 atoms, 144 k-points): 2.1 min on 4 vCPUs (Intel Xeon).", "r²SCAN single point (28 atoms, 216 k-points): 65 s on 16 vCPUs (Intel Xeon).", "Together these used 31 vCPU-minutes."]}}